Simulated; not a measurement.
{"formula": "Mg3Al14O24", "space_group": "Cm", "property": "elastic stiffness", "method": {"name": "r²SCAN, from the stresses under strains of about 1% with the atoms relaxed, at 0 K", "program": "dft", "known_error": "In our tests of r²SCAN on semiconductors and insulators without moments, the bulk modulus was typically 6% from the measured one (167 crystals), and the shear modulus 4%, mostly too high (57)."}, "notes": ["The constants are the independent ones, in Voigt's notation, with x along a and y in the plane of a and b.", "The first three moduli are a polycrystal's, as Hill's means of Reuss's and Voigt's bounds, and they give the sound speeds and the Debye temperature. The hydrostatic bulk modulus is a single crystal's, in the limit of zero pressure. The minimum conductivity is Cahill's estimate of what vibrations alone would carry in the same solid fully disordered, at high temperature, and isn't the crystal's.", "An elastically stable crystal can still have unstable vibrations.", "The remaining notes are on the crystal's structure and ground state.", "The gap in r²SCAN is typically 20 to 30% too narrow, by our tests."], "structure": {"cell": {"a": 18.573, "b": 5.679, "c": 8.019, "beta": 114.62}, "sites": [["Mg", "2a", 0, 0, 0], ["Mg", "2a", 0.1724, 0, 0.4174], ["Mg", "2a", 0.5067, 0, 0.755], ["Al", "2a", 0.0913, 0, 0.7106], ["Al", "2a", 0.3333, 0, 0.3383], ["Al", "2a", 0.4166, 0, 0.0467], ["Al", "2a", 0.588, 0, 0.2076], ["Al", "2a", 0.668, 0, 0.672], ["Al", "2a", 0.752, 0, 0.3736], ["Al", "2a", 0.8396, 0, 0.0851], ["Al", "2a", 0.9195, 0, 0.5448], ["Al", "4b", 0.004, 0.2481, 0.3804], ["Al", "4b", 0.1732, 0.2453, 0.0374], ["Al", "4b", 0.3337, 0.242, 0.7231], ["O", "2a", 0.0773, 0, 0.462], ["O", "2a", 0.0963, 0, 0.953], ["O", "2a", 0.2467, 0, 0.1356], ["O", "2a", 0.2669, 0, 0.6333], ["O", "2a", 0.4134, 0, 0.8079], ["O", "2a", 0.4235, 0, 0.2989], ["O", "2a", 0.5816, 0, 0.4526], ["O", "2a", 0.5979, 0, 0.9872], ["O", "2a", 0.7517, 0, 0.1263], ["O", "2a", 0.7557, 0, 0.6238], ["O", "2a", 0.9064, 0, 0.7604], ["O", "2a", 0.9242, 0, 0.3048], ["O", "4b", 0.0005, 0.2216, 0.608], ["O", "4b", 0.0052, 0.2798, 0.151], ["O", "4b", 0.1614, 0.2519, 0.7937], ["O", "4b", 0.1711, 0.2807, 0.279], ["O", "4b", 0.3358, 0.2706, 0.4615], ["O", "4b", 0.3471, 0.2528, 0.9654]], "relaxed_in": "r²SCAN", "starting_structure": "a calculated one from the Materials Project"}, "values": {"bulk_modulus_GPa": 201, "shear_modulus_GPa": 111, "young_modulus_GPa": 281, "poisson_ratio": 0.27, "elastically_stable": true, "elastic_constants_GPa": {"C11": 383, "C12": 90.1, "C13": 116, "C22": 396, "C23": 137, "C33": 345, "C44": 148, "C55": 112, "C66": 79.1, "C15": -11.8, "C25": -33.2, "C35": 51.7, "C46": -31.0}, "density_g_per_cm3": 3.61, "hydrostatic_bulk_modulus_GPa": 201, "bulk_modulus_bounds_GPa": [201, 201], "shear_modulus_bounds_GPa": [102, 120], "universal_anisotropy_index": 0.9, "bulk_over_shear_modulus": 1.81, "young_moduli_along_x_y_z_GPa": [334, 311, 240], "linear_compressibilities_along_x_y_z_per_TPa": [1.72, 1.52, 1.74], "longitudinal_sound_speed_km_per_s": 9.83, "transverse_sound_speed_km_per_s": 5.54, "mean_sound_speed_km_per_s": 6.17, "debye_temperature_K": 870, "minimum_lattice_thermal_conductivity_W_per_m_K": 2.6}, "ground_state": {"method": "r²SCAN", "program": "dft", "energy_above_hull_meV_per_atom": 21, "magnetic_order": "none"}, "run_times": {"this_property": ["r²SCAN relaxation in a fixed cell for the elastic constants, 7 runs (41 atoms, 48 k-points, 4 steps): 63 s to 5.3 min each on 4 vCPUs, summing to 17 min.", "r²SCAN relaxation in a fixed cell for the elastic constants, 2 runs (41 atoms, 48 k-points): 22 s (2 steps) and 37 s (4 steps) on 16 vCPUs (AMD EPYC).", "Together these used 82 vCPU-minutes."]}}